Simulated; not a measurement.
{"property": "energy of a planar fault", "host": "Si", "host_structure": "diamond-cubic", "fault": "intrinsic stacking fault on (1 1 1)", "series": ["The intrinsic stacking fault on (1 1 1) in diamond-cubic crystals", "Planar faults in diamond-cubic Si"], "definition": "The energy is the excess over the perfect crystal, for each unit of the fault's area.", "method": "r²SCAN, with plane waves and PAW, in a periodic cell of 28 atoms with no vacuum, and one fault in its 44 Å. The stacking defines the structure, so none was searched for. The atoms and the cell relaxed along the normal, keeping the threefold symmetry. The plane waves faded out smoothly about a cutoff of 300 eV, with Gaussian smearing of 0.01 eV, and energies are taken to zero width. It was relaxed on 7×7×1 k-points, and its energy is on 12×12×1. The DFT code's search for lower electronic states ran on each final structure, and included magnetic ones. HSE06, PBEsol and LDA repeated it as single points on r²SCAN's structures, at 300, 300 and 300 eV. The structures were scaled by 0.998 for PBEsol and 0.992 for LDA, which brings the pure host to that functional's own volume. HSE06 took the coarser mesh, and its energies add r²SCAN's change from that to the finer one. TASK gave band edges alone. There is no spin–orbit coupling, and no vibration or temperature. Neighbours are listed out to 2.88 Å, or to 1.22 times the nearest one's distance if that is more.", "known_errors": "Against measured intrinsic, I2 and single Shockley faults in 20 semiconductors, the median error was 10% (6 mJ/m²) in r²SCAN, 11% in HSE06, 18% in PBEsol and 29% in LDA. r²SCAN missed by a factor of 1.7 to 4.6 in ZnO, where it was low, and in GaN, InN, BeO, ZnS and ZnSe, where it was high. Other stackings' energies weren't checked. Cells half as long again moved 14 faults' energies by 1.2 mJ/m² (0.5%) on average, and at most by 9 (2.5%).", "fault_energy_mJ_per_m2": {"r2SCAN": 54.6, "HSE06": 52.7, "PBEsol": 34.5, "LDA": 36.2}, "agreement": "The methods agree on the sign. They span 20.1, or 45% of their mean size.", "beyond_DFT": {"about": "The random-phase approximation on r²SCAN's orbitals, in the DFT code, for unrelaxed and evenly spaced layers in a cell of 16 atoms, on 9×9×2 k-points, at 570 eV with screening to 300. The estimate adds its difference from r²SCAN there to r²SCAN's relaxed energy. On 19 measured faults such estimates had a median error of 16% (4 mJ/m²), against about 10% for r²SCAN.", "in_that_cell_mJ_per_m2": {"r2SCAN": 58.9, "RPA": 67.5}, "RPA_estimate_mJ_per_m2": 63.2}, "band_edges": {"about": "These are one-electron levels of the repeated cell, with no exciton. Each shift is from the perfect crystal's edge, aligned by the atoms' potentials midway between faults, and a narrowing over the gap means that the bands overlap. r²SCAN looked for the edges at the crystal's valleys and along lines of the plane's zone, and the other functionals took its best k-points, which are in the cell's first two reciprocal vectors. A share is a level's within 4 Å of a fault's middle, where 21% of the atoms lie. A level that the fault binds weakly or repels depends on the faults' spacing. A shift away from the gap comes from the repetition, and a lone fault has none. Against 12 measured falls of an exciton's energy at stacking faults, HSE06's narrowing had a median error of 23% (0.03 eV). It was within 15% for six of seven faults in 4H-SiC and 78% too large for the (4,1) fault, and 31 to 52% too small in GaN, ZnO and GaAs. Other boundaries' levels weren't checked. Cells half as long again moved five narrowings by 0.02 eV (14%) on average, and more than doubled 3C-SiC's, which is polar.", "HSE06": {"perfect_gap_eV": 1.139, "narrowing_eV": 0.04, "last_filled_level": {"shift_eV": 0.069, "share_near_a_fault": 0.61, "k_in_the_plane": [0.0, 0.0]}, "first_empty_level": {"shift_eV": 0.028, "share_near_a_fault": 0.15, "k_in_the_plane": [0.417, 0.0]}}, "r2SCAN": {"perfect_gap_eV": 0.774, "narrowing_eV": 0.038, "last_filled_level": {"shift_eV": 0.066, "share_near_a_fault": 0.59, "k_in_the_plane": [0.0, 0.0]}, "first_empty_level": {"shift_eV": 0.028, "share_near_a_fault": 0.15, "k_in_the_plane": [0.417, 0.0]}}, "TASK": {"perfect_gap_eV": 1.019, "narrowing_eV": 0.028, "last_filled_level": {"shift_eV": 0.065, "share_near_a_fault": 0.55, "k_in_the_plane": [0.0, 0.0]}, "first_empty_level": {"shift_eV": 0.037, "share_near_a_fault": 0.11, "k_in_the_plane": [0.417, 0.0]}}, "agreement_on_the_narrowing": "The methods agree on the sign. They span 0.012, or 34% of their mean size."}, "at_the_fault_r2SCAN": {"energy_for_each_cell_of_the_plane_meV": 43.7, "area_of_that_cell_ang2": 12.84, "on_the_coarser_mesh_mJ_per_m2": 56.4, "expansion_along_the_normal_ang": 0.04, "before_relaxing_mJ_per_m2": 58.4, "layers_by_cubic_or_hexagonal_stacking": "cccccchhcccccc", "nearest_inequivalent_atoms": [{"element": "Si", "height_ang": -3.56, "stacking": "cubic", "neighbours_ang": "4 Si at 2.358", "bader_charge_e": 0.01}, {"element": "Si", "height_ang": -2.77, "stacking": "hexagonal", "neighbours_ang": "3 Si at 2.359, 1 Si at 2.374", "bader_charge_e": -0.01}, {"element": "Si", "height_ang": -0.4, "stacking": "hexagonal", "neighbours_ang": "3 Si at 2.360, 1 Si at 2.374", "bader_charge_e": -0.01}]}, "perfect_crystal_r2SCAN": {"space_group": "Fd-3m (227)", "unstrained_cell_to_which_the_indices_refer": {"a_ang": 5.444, "b_ang": 5.444, "c_ang": 5.444, "alpha": 90.0, "beta": 90.0, "gamma": 90.0}, "bulk_modulus_at_fixed_shape_and_sites_GPa": 97, "unstrained_gap_eV": 0.77, "atoms": [{"element": "Si", "neighbours_ang": "4 Si at 2.358", "bader_charge_e": 0.0}]}, "structure_r2SCAN": {"space_group": "P-3m1 (164)", "cell_ang": [[3.85, 0.0, 0.0], [1.925, 3.334, 0.0], [0.0, 0.0, 44.047]], "atoms_ang": ["Si 0.000 0.000 -0.020", "Si 0.000 0.000 2.338", "Si 3.850 2.223 3.123", "Si 3.850 2.223 5.481", "Si 1.925 1.111 6.266", "Si 1.925 1.111 8.624", "Si 0.000 0.000 9.409", "Si 0.000 0.000 11.767", "Si 3.850 2.223 12.552", "Si 3.850 2.223 14.910", "Si 1.925 1.111 15.695", "Si 1.925 1.111 18.051", "Si 0.000 0.000 18.840", "Si 0.000 0.000 21.215", "Si 1.925 1.111 22.007", "Si 1.925 1.111 24.381", "Si 0.000 0.000 25.171", "Si 0.000 0.000 27.527", "Si 3.850 2.223 28.312", "Si 3.850 2.223 30.669", "Si 1.925 1.111 31.455", "Si 1.925 1.111 33.812", "Si 0.000 0.000 34.598", "Si 0.000 0.000 36.956", "Si 3.850 2.223 37.741", "Si 3.850 2.223 40.099", "Si 1.925 1.111 40.884", "Si 1.925 1.111 43.242"]}, "run_times": ["r²SCAN relaxation of the perfect crystal, in the DFT code (2 atoms): 6 s on 8 vCPUs (AMD EPYC).", "r²SCAN relaxation of a fault, with single points of it and of the perfect crystal, in the DFT code (28 atoms): 53 s on 16 vCPUs (AMD EPYC).", "HSE06 single points on r²SCAN's structures, in the DFT code (28 atoms): 18 s on one H100.", "PBEsol search for the perfect crystal's volume, in the DFT code (2 atoms): 4 s on 8 vCPUs (AMD EPYC).", "PBEsol single points on r²SCAN's structures, in the DFT code (28 atoms): 28 s on 16 vCPUs (AMD EPYC).", "LDA search for the perfect crystal's volume, in the DFT code (2 atoms): 4 s on 8 vCPUs (AMD EPYC).", "LDA single points on r²SCAN's structures, in the DFT code (28 atoms): 31 s on 16 vCPUs (AMD EPYC).", "TASK single points on r²SCAN's structures, in the DFT code (28 atoms): 57 s on 16 vCPUs (AMD EPYC).", "r²SCAN single points with the RPA's energy, on short unrelaxed cells, in the DFT code (16 atoms): 41 s on one H200."]}